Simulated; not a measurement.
{"formula": "K2InSb", "space_group": "Pbcm", "property": "band gap", "method": {"name": "HSE06, without phonons or spin–orbit coupling, but for the values that name the coupling", "program": "dft", "known_error": "In our tests on 27 semiconductors to which it gave under 1 eV, HSE06 missed the measured gap by 0.2 eV on average."}, "notes": ["The change that spin–orbit coupling makes to the gap is from HSE06 made self-consistent with it.", "In our tests on 16 gaps under 4 eV, HSE06 with the coupling was 0.2 eV narrower than measured on average, and it can be 1 eV narrower in an ionic crystal.", "Coordinates of k are in the reciprocal axes of the conventional cell."], "caution": "Some of these results are doubtful; see the notes after them.", "structure": {"cell": {"a": 6.93, "b": 13.585, "c": 5.913}, "sites": [["K", "4d", 0.081, 0.1613, 0.25], ["K", "4d", 0.3271, 0.477, 0.25], ["In", "4c", 0.5794, 0.25, 0], ["Sb", "4d", 0.1799, 0.8946, 0.25]], "relaxed_in": "r²SCAN+rVV10", "starting_structure": "a calculated one, made by putting other elements into a structure from the Materials Project or the Crystallography Open Database and relaxing it with the learned potential PET-OMat"}, "values": {"band_gap_eV": 0.18, "gap_type": "direct", "valence_top_at": "zone-boundary point k = (0.5, 0, 0)", "conduction_bottom_at": "zone-boundary point k = (0.5, 0, 0)", "least_direct_gap_eV": 0.18, "band_gap_with_spin_orbit_eV": 0.12, "gap_type_with_spin_orbit": "indirect, but nearly direct", "least_direct_gap_with_spin_orbit_eV": 0.13}, "ground_state": {"method": "r²SCAN+rVV10", "program": "dft", "energy_above_hull_meV_per_atom": 6, "band_gap_eV": 0.0, "band_gap_with_spin_orbit_eV": 0.0, "magnetic_order": "none"}, "notes_on_the_results": {"notes": ["The conduction bands are as low at Γ, to within 0.01 eV.", "In so narrow a gap the coupling may have inverted the bands, which this calculation doesn't check.", "The remaining notes are on the crystal's structure and ground state.", "The ground state's bands, in r²SCAN+rVV10, touch or overlap only slightly, and that functional can close a real gap.", "Spin–orbit coupling takes the ground state's density of states at the Fermi level from 0.06 to 0.08 per eV per atom."]}, "run_times": {"this_property": ["HSE06 single point with band energies, 3 runs (16 atoms, 24 k-points): from 32 s (bands at 4 k-points) to 43 s (bands at 6 k-points) on 32 vCPUs (Intel Xeon), summing to 1.8 min.", "HSE06 single point with band energies, 6 runs (16 atoms): from 17 s (8 k-points, bands at 4 k-points) to 53 s (18 k-points, bands at 5 k-points) on 16 vCPUs, summing to 3.0 min.", "HSE06+SOC single point with band energies, 2 runs (16 atoms, 18 k-points): 1.7 min (bands at 1 k-point) and 7.6 min (bands at 5 k-points) on 16 vCPUs.", "Together these used 4.3 vCPU-hours."]}}